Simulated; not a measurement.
{"formula": "Y6Pd2C", "space_group": "P2_1/c", "property": "relaxed structure and formation energy", "method": {"name": "r²SCAN", "program": "dft", "known_error": "On alloys and other crystals with few anions or none in our tests, it missed measured formation enthalpies by 0.05 eV per atom and volumes by 1.5% on average. Its competing phases and elements may have used any of our builds. Put on one zero, their energies agreed within 0.13 meV per atom in nine of ten, but about one magnetic run in fifty ended in another state."}, "notes": ["A learned potential took the relaxation's first steps, and DFT finished it. No distortion of lower symmetry was looked for, except any that an order of spins or orbitals brings, so the crystal may be unstable against one.", "The hull is built from a list of measured and predicted phases of these elements, in the same method. Most of those were relaxed by a learned potential and then loosely by DFT, which in a few left the potential's cell as it was.", "In our tests the cohesive energies of 22 transition metals missed by 0.4 eV per atom on average, and a compound carries its elements' errors in proportion.", "The states at the Fermi level are averaged over about 0.1 eV.", "A label such as Y1 counts that element's sites, in the structure's order.", "Our list of phases has no other structure of this formula, so none was compared."], "values": {"formation_energy_eV_per_atom": -0.551, "energy_above_hull_meV_per_atom": 7, "cohesive_energy_eV_per_atom": 5.05, "band_gap_eV": 0.0, "states_at_fermi_level_per_eV_per_atom": 0.97, "unenhanced_sommerfeld_coefficient_mJ_per_K2_per_mol_of_atoms": 2.3, "density_g_per_cm3": 5.61, "volume_Å3_per_atom": 24.96, "magnetic_order": "none", "dimensions_of_bonding": 3, "is_polar": false, "nearest_neighbours_Å": {"Y–C": 2.44, "Y–Pd": 2.85}, "neighbours": {"Y1": "1 C at 2.44 Å, 2 Pd at 2.88 and 2.91 Å and 8 Y at 3.42 to 3.77 Å", "Y2": "1 C at 2.48 Å, 3 Pd (1 at 2.90, 1 at 3.07 and 1 at 3.44 Å) and 9 Y at 3.47 to 3.75 Å", "Y3": "1 C at 2.45 Å, 3 Pd (1 at 2.85, 1 at 3.08 and 1 at 3.35 Å) and 10 Y at 3.42 to 3.80 Å", "Pd": "8 Y at 2.85 to 3.44 Å", "C": "6 Y (2 at 2.44, 2 at 2.45 and 2 at 2.48 Å) [CY₆ octahedron]"}, "lowest_mixture_of_other_formulas": [{"formula": "Y3Pd", "space_group": "Pnma", "share_of_atoms": 0.444, "formation_energy_eV_per_atom": -0.481, "structure_is_from": "the Materials Project"}, {"formula": "Y2C", "space_group": "R-3m", "share_of_atoms": 0.333, "formation_energy_eV_per_atom": -0.418, "structure_is_from": "the Materials Project"}, {"formula": "YPd", "space_group": "Cmcm", "share_of_atoms": 0.222, "formation_energy_eV_per_atom": -0.921, "structure_is_from": "the Materials Project"}], "energy_above_that_mixture_meV_per_atom": 7}, "structure": {"cell": {"a": 6.618, "b": 7.043, "c": 11.599, "beta": 123.8}, "sites": [["Y", "4e", 0.1298, 0.0339, 0.2413], ["Y", "4e", 0.2376, 0.7021, 0.0576], ["Y", "4e", 0.3592, 0.1831, 0.0556], ["Pd", "4e", 0.2859, 0.0812, 0.7527], ["C", "2a", 0, 0, 0]], "relaxed_in": "r²SCAN", "before_relaxation": {"source": "a calculated one from the Alexandria database", "space_group": "P2_1/c", "cell": {"a": 6.62, "b": 7.089, "c": 11.591, "beta": 123.83}, "sites": [["Y", "4e", 0.1316, 0.031, 0.2421], ["Y", "4e", 0.2348, 0.7014, 0.056], ["Y", "4e", 0.3598, 0.1818, 0.0549], ["Pd", "4e", 0.2864, 0.0839, 0.7515], ["C", "2a", 0, 0, 0]]}}, "notes_on_the_results": {"notes": ["The formation energy is relative to hcp Y (ferromagnetic in r²SCAN, unlike the real metal; the moments lower that metal by about 40 meV per Y atom), fcc Pd (ferromagnetic in r²SCAN, unlike the real metal; the moments lower that metal by about 10 meV per Pd atom) and graphite.", "The relaxed crystal is itself among the listed phases, one from Alexandria.", "No lower state came from starting with parallel or opposed spins."]}, "run_times": {"relaxation_and_ground_state": ["The learned potential PET-MAD, first guess at the structure, which DFT may not use (18 atoms): 11 s on 4 vCPUs (Intel Xeon).", "r²SCAN single point, 20 runs (18 atoms): from 16 s (72 k-points, light settings) to 2.5 min (72 k-points, spin-polarised, light settings) on 4 vCPUs, summing to 32 min.", "r²SCAN single point, 2 runs (18 atoms, 72 k-points, spin-polarised, light settings): 23 to 57 s each on 16 vCPUs.", "r²SCAN relaxation (18 atoms, 96 k-points, 6 steps): 77 s on 4 vCPUs (Intel Xeon 6975P-C).", "r²SCAN single point with band energies (18 atoms, 96 k-points, bands at 164 k-points): 32 s on 16 vCPUs (AMD EPYC).", "Together these used 2.7 vCPU-hours."]}}